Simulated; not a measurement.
{"formula": "BiGaO3", "space_group": "Pcca", "property": "a calculation that gave no result", "of": {"calculation": "a search for hops in a learned potential", "settings": {"ion": "O", "by": "interstitial"}}, "method": {"name": "a search for hops in a learned potential, for the crystal as relaxed in r²SCAN", "program": "UPET 0.3.1, and the DFT code"}, "notes": ["The remaining notes are on the crystal's structure and ground state.", "The measured crystal that matches it was made under high pressure, and may be only metastable at normal pressure.", "With spin–orbit coupling a gap in r²SCAN is usually too narrow, so it needn't be nearer the real one than the gap without."], "caution": "The crystal's structure or ground state is in some doubt; see the notes after the results.", "structure": {"cell": {"a": 5.433, "b": 5.14, "c": 9.969}, "sites": [["Bi", "4d", 0.25, 0, 0.1106], ["Ga", "4e", 0.25, 0.5, 0.3573], ["O", "4c", 0, 0.3624, 0.25], ["O", "8f", 0.0973, 0.2311, 0.9479]], "relaxed_in": "r²SCAN", "starting_structure": "a measured one from the Crystallography Open Database"}, "ground_state": {"method": "r²SCAN", "program": "dft", "energy_above_hull_meV_per_atom": 16, "magnetic_order": "none"}, "notes_on_the_results": {"notes": ["No barrier is given for interstitial O, since the search in the learned potential failed to reach the saddle of a hop that may decide the barrier, and a second search, in PET-OMat, gave no sound path either. So DFT had no sound path to calculate. The search ran in the learned potential PET-MAD, in a supercell of 80 atoms that repeats every 10.9 Å, with the crystal's lattice held. The interstitial and its saddles were then relaxed again in a cell of 320 atoms (18.0 Å), whose energies are given. The potential has no notion of charge. The interstitial can rest in several forms. Form A is a pair of O atoms 1.47 Å apart that share one O1 site. Form B, which is as low, is at (0.17, 0.48, 0.22), with 1 Ga at 1.95 Å and 1 O at 1.46 Å. Form C, which is 0.46 eV higher, is at (0.02, 0.56, 0.29), with 1 Ga at 1.99 Å and 1 O at 1.45 Å. Form D, which is 0.43 eV higher, is a pair of O atoms 1.45 Å apart that share one O1 site. Energies are counted from the interstitial's lowest form. The interstitial's lowest hops are one from form A to form C, in which the interstitial only turns in place, 2 atoms moving by 0.95 and 0.91 Å, with its saddle at 0.46 eV; one from form D to form C, of 0.91 Å, at 0.49 eV; one from form A to form D, in which 2 atoms move together, by 1.03 and 0.96 Å, at 1.02 eV in the smaller cell; one from form B to form D, in which 2 atoms move together, by 1.15 and 0.75 Å, at 1.06 eV in the smaller cell. A saddle that is given only for the smaller cell couldn't be followed into the larger. Of 40 candidate hops, 4 were followed to a saddle. Halfway along, and roughly relaxed by the potential in the smaller cell, one hop whose saddle wasn't reached lies at 0.57 eV. The search broke down there, so that is no result. Its band had its highest image at 12.12 eV when given up, which is no result either. The search was then repeated with PET-OMat as the potential. As the potential relaxes them, without DFT, the hops that it followed to a saddle cross the crystal along a at 0.20 eV, which fails a check and may be far off. That figure doesn't count as a value. Halfway along, and roughly relaxed by the potential in the smaller cell, 3 hops whose saddles weren't reached lie at 0.25 eV (though its saddle is probably over 0.70), 0.53 eV (though its saddle is probably over 0.70) and 0.59 eV. The search broke down there, so that is no result. Every barrier, place, length and energy here, but the perfect crystal's, comes from structures that the learned potential relaxed and DFT didn't. Fixed settings of the search for hops, unless a run says otherwise: BFGS relaxes the defect's forms to 0.015 eV/Å or for 150 steps, whichever comes first. Each hop is first relaxed halfway along, in up to 5 of the roomiest ways past the atoms in between. Only hops that may bear on a barrier, and a few more, get a band, by one of those ways. Another way gets one only if its middle lies below that band's top, so a lower way can be missed. A band starts with 5 to 9 images between its ends, and has springs of 1 eV/Å² and the improved tangent. FIRE moves it to 0.3 eV/Å or for 25 steps, and then, with its top image climbing and looser limits for the others, to 0.04 eV/Å or for 80 steps. A band that passes a resting place is split there. A top image that hasn't settled is then moved on its own, by BFGS. A hop is given up if its ends relax to other places, if over 0.12 eV/Å is left on its top image, or if an atom jumps over 2.2 Å between images. In a larger cell BFGS relaxes each form and saddle to 0.01 eV/Å or for 110 steps, with a saddle kept from moving along its band. Any band still running 120 minutes into the search is stopped, and so is any relaxation at 180 minutes. Within one search, any second potential only recalculates the energies, with no atom moved, and its figures aren't given here.", "The remaining notes are on the crystal's structure and ground state.", "Only estimates put some other structures of this formula higher, so one may still be lower. They rest partly on a stored DFT result in the DFT code's r²SCAN+rVV10, shifted by a fit to the scale of the DFT code's r²SCAN, and partly on a structure that a learned potential relaxed, and DFT didn't.", "Without spin–orbit coupling, a wide gap in r²SCAN of an oxide of Bi is typically within about 10% of the measured edge of absorption."]}, "run_times": {"this_calculation": ["The learned potential PET-MAD, relaxations and nudged elastic bands for an interstitial's hops, then single points of the smaller cell in PET-OMat (81 atoms, at least 4 paths, minima and saddles relaxed again with 321 atoms): 97 min on 16 vCPUs (AMD EPYC).", "The learned potential PET-OMat, relaxations and nudged elastic bands for an interstitial's hops, then single points of the smaller cell in PET-MAD (81 atoms, at least 6 paths, minima and saddles relaxed again with 321 atoms): 32 min on 16 vCPUs (Intel Xeon).", "Together these used 35 vCPU-hours."]}}